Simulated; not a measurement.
{"formula": "Fr3Ca2I2Br5", "space_group": "I4/mmm", "property": "electric field gradients and quadrupole couplings", "method": {"name": "r²SCAN+rVV10", "program": "dft", "known_error": "In our tests on 74 crystals, 83 quadrupole couplings of various elements lay typically 10% from the measured ones, and within 25% four times in five, though small ones can be far off."}, "notes": ["The gradients are for atoms at rest. Vzz is the tensor's principal value of largest size. A coupling is the size of eQVzz/h, for the isotope's tabulated quadrupole moment Q (Stone, IAEA, INDC(NDS)-0833, 2021). A site's number counts its element's sites in the structure's order.", "Spin–orbit coupling is left out, which can move the gradients at and beside I. In our tests it moved some heavy elements' by next to nothing, and Bi's in Bi₂Se₃ by over half.", "We haven't compared a gradient at Fr1 and Fr2 with measurement, so the known error doesn't cover it.", "The remaining notes are on the crystal's structure and ground state.", "Nearly all the compounds of Fr from which the hull is built are copies of like elements' compounds, so a missing competing phase is likelier than usual.", "The gap of a halide in r²SCAN+rVV10 is typically 25 to 35% too narrow, by our tests.", "With spin–orbit coupling a gap in r²SCAN+rVV10 is usually too narrow, so it needn't be nearer the real one than the gap without."], "values": {"sites": {"Fr1": {"Vzz_1e21_V_per_m2": 1.33, "asymmetry": 0.0}, "Fr2": {"Vzz_1e21_V_per_m2": -0.33, "asymmetry": 0.0}, "Ca": {"Vzz_1e21_V_per_m2": 0.041, "asymmetry": 0.0, "isotope": "43Ca", "quadrupole_coupling_size_MHz": 0.041, "highest_NQR_line_MHz": 0.009}, "I": {"Vzz_1e21_V_per_m2": 6.82, "asymmetry": 0.0, "isotope": "127I", "quadrupole_coupling_size_MHz": 113, "highest_NQR_line_MHz": 34.0}, "Br1": {"Vzz_1e21_V_per_m2": 8.83, "asymmetry": 0.0, "Vzz_axis": "along c (towards a neighbouring Ca)", "isotope": "79Br", "quadrupole_coupling_size_MHz": 65.9, "highest_NQR_line_MHz": 33.0}, "Br2": {"Vzz_1e21_V_per_m2": 8.28, "asymmetry": 0.15, "Vzz_axis": "at right angles to c (towards a neighbouring Ca)", "isotope": "79Br", "quadrupole_coupling_size_MHz": 61.8, "highest_NQR_line_MHz": 31.0}}}, "structure": {"cell": {"a": 5.685, "c": 30.47}, "sites": [["Fr", "2a", 0, 0, 0], ["Fr", "4e", 0, 0, 0.1769], ["Ca", "4e", 0, 0, 0.4061], ["I", "4e", 0, 0, 0.3043], ["Br", "2b", 0, 0, 0.5], ["Br", "8g", 0, 0.5, 0.0908]], "relaxed_in": "r²SCAN+rVV10", "starting_structure": "a guess, made by putting other elements into another crystal's structure, with its cell estimated from like compounds, by learned potentials and a fit to DFT's volumes"}, "ground_state": {"method": "r²SCAN+rVV10", "program": "dft", "energy_above_hull_meV_per_atom": 0, "magnetic_order": "none"}, "notes_on_the_results": {"notes": ["By Löwdin's projections, Br1's p orbital along the axis of Vzz holds 1.80 electrons, and the two across it 1.90 each on average; Br2's p orbital along the axis of Vzz holds 1.80 electrons, and the two across it 1.90 each on average. These counts move charge from anions to cations, so they compare only between sites with like neighbours, and to about 0.03 electron. In our tests an imbalance of under 0.2 electron followed the gradient poorly."]}, "run_times": {"this_property": ["r²SCAN+rVV10 single point with electric field gradients (12 atoms, 100 k-points): 74 s on 4 vCPUs (Intel Xeon).", "r²SCAN+rVV10 single point (12 atoms, 100 k-points): 1.7 min on 4 vCPUs (Intel Xeon).", "Together these used 12 vCPU-minutes."]}}